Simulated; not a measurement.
{"formula": "K2PuAl2Sb4", "space_group": "C2/m", "property": "relaxed structure and formation energy", "method": {"name": "r²SCAN+rVV10", "program": "dft", "known_error": "On compounds of Pa to Cm in our tests, with or without rVV10, it missed over 50 measured formation enthalpies by 0.07 to 0.08 eV per atom and 147 volumes by 2.2% on average."}, "notes": ["A learned potential took the relaxation's first steps, and DFT finished it. No distortion of lower symmetry was looked for, except any that an order of spins or orbitals brings, so the crystal may be unstable against one.", "The values with spin–orbit coupling rest on a further run, with no atom moved and the spins started along c. All the others leave it out. With Pa to Cm we haven't tested the coupling's effect on the formation energy against measurement, and it can differ much between functionals and between programs.", "The hull is built from a list of measured and predicted phases of these elements, in the same method. Most of those were relaxed by a learned potential and then loosely by DFT, which in a few left the potential's cell as it was.", "In our tests the cohesive energies of Th to Cm missed by up to 1 eV per atom.", "The density takes Pu's mass number as 244.", "A label such as Sb1 counts that element's sites, in the structure's order.", "Our list of phases has no other structure of this formula, so none was compared.", "A partly filled 5f shell has several states in r²SCAN, and a calculation can end in one that is up to 0.1 eV per atom above the lowest, with another gap and another ranking of the magnetic orders.", "The moments on plutonium are the spins alone, without the orbital moment, which opposes the spin and is usually as large or larger. The real moments on plutonium, and their order, may be quite different, or they may vanish. With five 5f electrons plutonium's real moment is about 1 μB at most, and with six it is zero, so a larger spin here doesn't mean a larger real moment.", "Plutonium has no stable isotope, so this crystal is radioactive.", "Its gap is called direct or indirect in the zone of the magnetic cell, which is twice as large as the crystal's primitive cell and folds its bands.", "Its two gaps alone don't show whether spin–orbit coupling has inverted the bands.", "r²SCAN+rVV10 can choose the wrong magnetic order, or give one to a crystal that really has none."], "caution": "Some of these results are doubtful; see the notes after them.", "values": {"formation_energy_eV_per_atom": -0.551, "energy_above_hull_meV_per_atom": 42, "cohesive_energy_eV_per_atom": 3.24, "band_gap_eV": 0.12, "gap_is_direct": false, "least_direct_gap_eV": 0.14, "density_g_per_cm3": 5.05, "volume_Å3_per_atom": 31.56, "magnetic_order": "antiferromagnetic", "kind_of_order_is_decided_in_this_method": true, "net_moment_μB_per_formula_unit": 0.0, "formation_energy_with_spin_orbit_eV_per_atom": -0.553, "band_gap_with_spin_orbit_eV": 0.19, "dimensions_of_bonding": 3, "is_polar": false, "nearest_neighbours_Å": {"Al–Sb": 2.66, "Pu–Sb": 3.08, "K–Sb": 3.61}, "neighbours": {"K": "7 Sb (4 at 3.61, 2 at 3.62 and 1 at 3.67 Å), 2 Al at 4.03 Å and 1 K at 4.09 Å", "Pu": "6 Sb (4 at 3.08 and 2 at 3.23 Å) and 4 Al at 3.60 Å", "Al": "4 Sb (1 at 2.66, 2 at 2.74 and 1 at 2.77 Å), 2 Al at 3.32 Å and 2 Pu at 3.60 Å", "Sb1": "3 Al (2 at 2.74 and 1 at 2.77 Å), 1 Pu at 3.23 Å and 3 K (2 at 3.61 and 1 at 3.67 Å)", "Sb2": "1 Al at 2.66 Å, 2 Pu at 3.08 Å and 4 K (2 at 3.61 and 2 at 3.62 Å)"}, "lowest_mixture_of_other_formulas": [{"formula": "K2Al2Sb3", "space_group": "P2_1/c", "share_of_atoms": 0.778, "formation_energy_eV_per_atom": -0.487, "structure_is_from": "the Materials Project"}, {"formula": "PuSb", "space_group": "Fm-3m", "share_of_atoms": 0.222, "formation_energy_eV_per_atom": -0.962, "structure_is_from": "the Materials Project"}], "energy_above_that_mixture_meV_per_atom": 42}, "structure": {"cell": {"a": 16.384, "b": 4.361, "c": 8.379, "beta": 108.39}, "sites": [["K", "4i", 0.1307, 0, 0.5538], ["Pu", "2a", 0, 0, 0], ["Al", "4i", 0.3292, 0, 0.0235], ["Sb", "4i", 0.2055, 0, 0.1851], ["Sb", "4i", 0.4853, 0, 0.2494]], "relaxed_in": "r²SCAN+rVV10", "before_relaxation": {"source": "a calculated one from the Alexandria database", "space_group": "C2/m", "cell": {"a": 16.279, "b": 4.407, "c": 8.521, "beta": 107.18}, "sites": [["K", "4i", 0.1309, 0, 0.5573], ["Pu", "2a", 0, 0, 0], ["Al", "4i", 0.333, 0, 0.0233], ["Sb", "4i", 0.2043, 0, 0.1812], ["Sb", "4i", 0.4891, 0, 0.2469]]}}, "notes_on_the_results": {"notes": ["The formation energy is relative to bcc K, distorted δ-Pu (not its usual form, antiferromagnetic in r²SCAN+rVV10, unlike the real metal), fcc Al and rhombohedral Sb.", "In r²SCAN+rVV10, a gap as narrow as this crystal's is often half the real one, or less."]}, "run_times": {"relaxation_and_ground_state": ["The learned potential PET-OMat, first guess at the structure, which DFT may not use (9 atoms): 9 s on 4 vCPUs (Intel Xeon).", "r²SCAN+rVV10 single point (9 atoms, 36 k-points, spin-polarised): 6.8 min on 4 vCPUs (Intel Xeon).", "r²SCAN+rVV10 single point, 10 runs (spin-polarised): from 17 s (9 atoms, 160 k-points, light settings) to 17 min (18 atoms, 96 k-points, light settings) on 16 vCPUs, summing to 46 min.", "r²SCAN+rVV10 single point (18 atoms, 180 k-points, spin-polarised): 18 min on 32 vCPUs (Intel Xeon).", "r²SCAN+rVV10 relaxation, 3 runs (spin-polarised): from 3.0 min (9 atoms, 384 k-points, 5 steps) to 14 min (18 atoms, 80 k-points, 5 steps) on 16 vCPUs, summing to 22 min.", "r²SCAN+rVV10 relaxation (18 atoms, 36 k-points, spin-polarised, 5 steps): 13 min on 32 vCPUs (Intel Xeon).", "r²SCAN+rVV10 relaxation, with its SCF unconverged (18 atoms, 36 k-points, spin-polarised): 99 s on 16 vCPUs (AMD EPYC).", "r²SCAN+rVV10 single point, with its SCF unconverged (18 atoms, 180 k-points, spin-polarised): 17 min on 16 vCPUs (Intel Xeon).", "r²SCAN+rVV10 single point with band energies, 4 runs (18 atoms, spin-polarised): from 7.1 min (3×3×3 k-mesh, bands at 13 k-points) to 17 min (80 k-points, bands at 60 k-points) on 16 vCPUs, summing to 45 min.", "r²SCAN+rVV10+SOC single point with band energies, 2 runs (18 atoms, 3×3×3 k-mesh): 18 min (bands at 13 k-points) and 44 min (with a search for the band edges over many further k-points) on 16 vCPUs.", "Together these used 69 vCPU-hours."]}}